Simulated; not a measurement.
{"formula": "NiAu5Zn6", "space_group": "Immm", "property": "optical response and colour of a metal", "method": {"name": "r²SCAN", "program": "dft", "known_error": "In our tests on 21 metals, its reflectance near 633 nm missed the measured one by 4 percentage points in the median, but by 19 to 28 in copper, TiN and AuAl₂, and in an earlier test by 38 in VN."}, "notes": ["The spectrum is that of independent particles, without local fields or spin–orbit coupling. The free electrons' damping isn't calculated, but taken as 0.1 eV. The transitions between bands are smeared by 0.1 eV, and their lifetimes, which would smooth peaks and dips, are left out.", "A reflectance is a flat surface's at normal incidence, and the colour is that of its mirror reflection in daylight. They and ε are means over polarisations. The film is free-standing and has that mean ε, and the sunlight is AM1.5G. The sphere is far smaller than the wavelength, and a value for a range is a mean over photon energy. The dip is the lowest clear local minimum from 390 to 750 nm, and its place is only rough.", "r²SCAN puts the filled d bands of Au too high, so any transitions from them begin too low, in a true metal by some tenths of an eV.", "The lowest plasmon is taken as the first energy at which ε₁ rises through zero with an ε₂ under 2, or under 5 if that zero is sharp. The strongest peak of energy loss can lie far higher. Over 8 eV ε₁ often grazes zero, so the plasmon can be many eV wide, and another zero could have counted. Its energy hasn't been tested against measurement."], "structure": {"cell": {"a": 4.392, "b": 6.177, "c": 13.242}, "sites": [["Ni", "2a", 0, 0, 0], ["Au", "2d", 0.5, 0, 0.5], ["Au", "4i", 0, 0, 0.3316], ["Au", "4j", 0.5, 0, 0.1724], ["Zn", "4h", 0, 0.2717, 0.5], ["Zn", "8l", 0, 0.2384, 0.1565]], "relaxed_in": "r²SCAN", "starting_structure": "a calculated one from the Alexandria database"}, "values": {"unscreened_plasma_energy_of_free_electrons_eV": 8.0, "least_unscreened_plasma_energy_over_polarisations_eV": 7.62, "polarisation_of_plasmon_and_onset": "none, as they are those of the mean ε", "lowest_plasmon_eV": 11.78, "interband_onset_eV": null, "reflectance_percent": {"450 nm": 62, "550 nm": 58, "633 nm": 70, "650 nm": 72}, "permittivity_at_633_nm": {"ε1": -11, "ε2": 11}, "dip_in_reflectance": {"wavelength_nm": 530, "reflectance_percent": 58}, "interband_ε2": {"0.5 eV": 69, "0.75 eV": 28, "1 eV": 13, "1.25 eV": 8.6, "1.5 eV": 8.1, "2 eV": 9.9, "3 eV": 9.6, "5 eV": 5.0}, "plasmonic_quality_−ε1/ε2_at_633_nm": 1.1, "colour_CIELAB": {"L*": 82, "a*": 7, "b*": 0, "C*": 7}, "sunlight_absorbed_by_an_opaque_piece_percent": 22, "daylight_through_a_10_nm_film_percent": 32, "width_of_hyperbolic_range_eV": 0.0, "absorption_of_a_small_sphere_in_water_um2_per_um3": {"400 to 700 nm": 19, "700 to 1350 nm": 2.3}, "mean_interband_ε2_from_800_to_2500_nm": 21}, "ground_state": {"method": "r²SCAN", "program": "dft", "energy_above_hull_meV_per_atom": 32, "magnetic_order": "none"}, "notes_on_the_results": {"notes": ["The free electrons' plasma energy is 8.00 eV (8.4 along a, 8.0 along b and 7.6 along c). The mean ε₁ first rises through zero at 7.23 eV, but with an ε₂ of 3.1 that is too damped to count as a plasmon. With such a loss a zero counts only if its width is under a fifth of its energy, and this one's width is 5.54 eV. The lowest zero that is sharp, or has little loss, is the plasmon at 11.78 eV.", "Up to 8 eV, the mean ε₂ of the transitions between bands has a local peak of 14 at 2.5 eV. It is already over 1 at 0.3 eV, the lowest energy that is looked at, so no onset is given. A clear window, in which it stays under 1 just above the plasmon, is looked for only where the plasmon lies under 5 eV.", "At 633 nm, depending on the polarisation, it reflects 67% along a, 70% along b and 72% along c, a contrast of 5 points.", "The absorption of a small sphere of it in water has no strong, clear peak between 0.5 and 5 eV, but rises to 98 μm² per μm³ by 5 eV. The sphere's plasmon needs ε₁ near −3.5 and a small ε₂.", "From 7.15 eV to 7.33 eV, ε₁ is negative for one polarisation and positive for another. But to count as hyperbolic it has to be larger in size than ε₂ in both, and no such range is 0.05 eV wide. Within that stretch it comes nearest at 7.24 eV, where ε is 0.02 + 3.1i along a, −0.10 + 3.1i along b and 0.11 + 3.1i along c.", "The remaining notes are on the crystal's structure and ground state.", "The crystal's relaxation began in space group C2/m with 12 atoms in the primitive cell, and ended within 0.03 Å of the higher symmetry of space group Immm."]}, "run_times": {"this_property": ["r²SCAN single point with independent-particle optics (12 atoms, 320 k-points, 160-point k-mesh for the optics, 155 bands, k·p interpolation between the k-points): 63 s on 16 vCPUs (AMD EPYC)."]}}